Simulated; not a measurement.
{"material": "amorphous Hf₆₀Si₃₅Mg₅ oxide", "family": "amorphous high-κ oxides", "design": {"base": "Hf", "second": "Si", "second_percent": 35, "third": "Mg", "third_percent": 5, "fourth": null, "fourth_percent": 0, "nitrogen": 0}, "nominal_atomic_percent": {"Hf": 20.34, "Mg": 1.69, "O": 66.1, "Si": 11.86}, "method": "The learned potential PET-MAD-S 1.6 cooled 6 melts of about 101 atoms (starting temperature 4300 to 4400 K) at 95 to 98 K/ps, with its pressure corrected to DFT's, to 45% of their starting temperature, and then to 300 K in a few ps. r²SCAN+rVV10 then relaxed each glass's atoms and volume at 0 K. Springs kept the hot anions from pairing. So fast a quench leaves more disorder than a real glass has, and the composition may really crystallise or unmix. VASP then calculated the cells in r²SCAN+rVV10 at one k-point, without spin. A cell counts as relaxed if no force is over 0.15 eV/Å. A learned potential proposes how the ions follow a strain or a field, and directions in which it slides are pinned. That can leave one cell's modulus a fifth too high. The moduli are Voigt's averages, an upper bound. Neighbours are counted within 1.32 times the cation's usual distance to its three nearest anions, and their means are over the cations. The mean bond length averages each kind of bond's median. The formation energy is from the elements' crystals and molecules, whose runs had their own cutoff and k-meshes, with no correction. The electrons' responses are plain r²SCAN's. The spectrum is of independent electrons on a finer mesh, with the empty bands raised by HSE06's shift. Tauc's line is fitted where α is 30,000 to 200,000 per cm, and no gap is given where it ends well below the cells' lowest transitions. The index is at 633 nm, from ε∞ in a finite field, with that spectrum's dispersion.", "check_against_measurements": {"summary": "Against measurements on dense films and bulk glasses of oxides and oxynitrides, this method's mean error, and its root-mean-square error in a change, were: density 1% low and 5% (45 cases); Young's modulus 18% low and 21% (29 cases); index 1% high and 3% (34 cases); dielectric constant κ 3% low and 37% (76 cases); Tauc gap 13% low and 23% (31 cases, and 1 with no value). Over amorphous materials of all sorts, they were 1% high and 2% for 50 bond lengths, and 1% high and 13% for 53 coordination numbers. No formation energy or thermal conductivity was compared.", "properties": {"density": {"bar": "met", "least_change_taken_as_resolved": "12%"}, "Young's modulus": {"bar": "missed, with an error in a change of 21% (23% among films), against a bar of 11% and 64% for predicting no change", "least_change_taken_as_resolved": "26%"}, "refractive index": {"bar": "missed, with an error in a change of 4.1% among films, against a bar of 3.5% and 19% for predicting no change", "least_change_taken_as_resolved": "7%"}, "dielectric constant κ": {"bar": "missed, with an error in a change of 37% (45% among films), against a bar of 15% and 90% for predicting no change", "least_change_taken_as_resolved": "57%"}, "Tauc gap": {"bar": "missed, with an error in a change of 23%, against a bar of 9% and 39% for predicting no change", "least_change_taken_as_resolved": "26%"}, "mean bond length": {"bar": "missed, with an error in a change of 2.7% among films, against a bar of 2% and 22% for predicting no change", "least_change_taken_as_resolved": "4%"}, "mean coordination number": {"bar": "missed, with an error in a change of 13% (15% among films), against a bar of 10% and 69% for predicting no change", "least_change_taken_as_resolved": "17%"}}}, "density_g_per_cm3": {"mean": 6.593, "standard_error": 0.092, "cells": 6}, "youngs_modulus_gpa": {"mean": 110.333, "standard_error": 6.76, "cells": 6}, "refractive_index": {"mean": 1.867, "standard_error": 0.016, "cells": 4}, "static_dielectric_constant": {"mean": 12.062, "standard_error": 0.88, "cells": 4}, "tauc_gap_ev": {"mean": 5.759, "standard_error": 0.065, "cells": 4}, "mean_coordination": {"mean": 5.332, "standard_error": 0.049, "cells": 6}, "mean_bond_length_angstrom": {"mean": 1.971, "standard_error": 0.004, "cells": 6}, "formation_energy_ev_per_atom": {"mean": -3.396, "standard_error": 0.006, "cells": 6}, "reuss_lower_bound_on_youngs_modulus_gpa": 90.135, "neighbours": {"Hf": {"O": {"number": 6.089, "median_distance_angstrom": 2.097}}, "Mg": {"O": {"number": 5.5, "median_distance_angstrom": 2.059}}, "O": {"Hf": {"number": 1.872, "median_distance_angstrom": 2.097}, "Mg": {"number": 0.138, "median_distance_angstrom": 2.059}, "Si": {"number": 0.722, "median_distance_angstrom": 1.628}}, "Si": {"O": {"number": 4.014, "median_distance_angstrom": 1.628}}}, "spectrum": {"note": "Near and below the gap it includes the defect states that so fast a quench leaves.", "photon_energy_ev": [4.8, 5.3, 5.8, 6.3, 6.8, 7.3, 7.8, 8.3, 8.8], "epsilon_2": [0.0, 0.001, 0.039, 0.279, 0.936, 1.881, 2.886, 3.557, 3.707]}, "notes_on_the_results": {"remarks": ["HSE06's highest filled and lowest empty levels at Γ, which may be a defect's, lie 5.82, 5.29, 5.17, 5.44 eV apart in the cells. It puts the six levels on each side of the gap 1.15 eV further apart, on average, than r²SCAN does.", "Tauc's line is fitted to the cells' mean r²SCAN spectrum of independent electrons, raised by that much, where α is 30,000 to 200,000 cm⁻¹. α first reaches 10,000 cm⁻¹ at 5.95 eV and 100,000 cm⁻¹ at 6.65 eV.", "The cells' own indices are 1.875, 1.847, 1.839, 1.907, and those cells' mean density is 6.635 g/cm³."]}, "run_times": ["melt and quench on the learned potential PET-MAD-S 1.6 (with VASP's single points, to correct its pressure), 6 runs (100 to 103 atoms): 5,166 to 7,482 s each on 4 vCPUs (AMD EPYC).", "r²SCAN+rVV10 relaxation in VASP, 6 runs (100 to 103 atoms): 341 to 962 s each on 16 vCPUs (AMD EPYC, Intel Xeon).", "r²SCAN response to a field in VASP, 4 runs (100 to 103 atoms): 939 to 3,522 s each on 16 vCPUs (AMD EPYC, Intel Xeon).", "r²SCAN+rVV10 force constants in VASP, 4 runs (100 to 103 atoms): 435 to 1,036 s each on 16 vCPUs (AMD EPYC, Intel Xeon).", "r²SCAN+rVV10 elastic constants in VASP, 6 runs (100 to 103 atoms): 742 to 2,308 s each on 16 vCPUs (AMD EPYC, Intel Xeon).", "HSE06 levels in VASP, 4 runs (100 to 103 atoms): 168 to 272 s each on 16 vCPUs (AMD EPYC).", "r²SCAN optical spectrum in VASP, 4 runs (100 to 103 atoms): 667 to 749 s each on 16 vCPUs (AMD EPYC, Intel Xeon)."]}